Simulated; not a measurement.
{"material": "amorphous B₀.₈Si₀.₂O₁.₆ on monolayer MoS₂", "family": "amorphous insulators on monolayer channels", "design": {"channel": "MoS2", "host": "B", "guest": "Si", "share": 0.2, "nitrogen": 0}, "what": "one cell of amorphous B₀.₈Si₀.₂O₁.₆", "formula": "B40O80Si10", "method": "Quenched from the melt with the learned potential PET-MAD, which also gave the vibrations, and relaxed with its cell in r²SCAN (our DFT code). The gap with vibrations is from one snapshot, so its difference from the gap at rest is noisy. A gap is at Γ. It passes over one filled level for every 20 anions, and up to as many empty ones that are spread over fewer than ten atoms. The optical permittivity is from r²SCAN in VASP.", "check_against_measurements": {"summary": "This method failed its check, against 20 barriers for holes by photoemission on MoS₂ and WS₂ of one or more layers. A change of insulator was 1.31 eV off (root mean square), where 0.5 was allowed and predicting no change gives 1.28. The values were 1.0 eV off, and the worst, one each of TiO₂ and ZnO, 2.5 eV. Three changes of channel on silica were 0.95 eV off, against 0.57. Six conduction edges by internal photoemission were from 0.4 eV too low to 1.4 eV too high. These figures are from before hydrogen was tethered to the anions in the melt. The channel's gap, which the barrier for electrons subtracts, is unchecked, as are the density, the permittivity and the bonds.", "properties": {}}, "caveats": ["By our own rule, a cell is partly crystallised if its cations' strongest Bragg peak is over half a perfect crystal's. Glassy ones have 0.15 to 0.4 of it, and some lie between.", "The hybrid's gaps of these glasses can miss those of real films by about 2 eV either way. Silica's is 9.9 eV against a measured 8.9 (Afanas'ev and Stesmans, 2000)."], "quench_ps": 13.8, "partly_crystallised": false, "density_g_cm3": 1.643, "optical_permittivity_zz": 1.965, "gap_ev": {"r2scan": 6.553, "hse06": 7.585, "dielectric_dependent_pbe0": 10.928, "dielectric_dependent_pbe0_with_vibrations": 10.44}, "cations": {"B": {"anions_around": 2.975, "median_bond_angstrom": 1.366}, "Si": {"anions_around": 4.0, "median_bond_angstrom": 1.617}}, "largest_force_left_ev_angstrom": 0.038, "structure_from_learned_potential": {"lattice_angstrom": [[12.538, 0.0, 0.0], [0.0, 12.538, 0.0], [0.0, 0.0, 12.538]], "sites_fractional": [["B", 0.7498, 0.1894, 0.1957], ["Si", 0.8378, 0.7226, 0.7873], ["B", 0.1641, 0.6841, 0.9014], ["O", 0.333, 0.9149, 0.9674], ["O", 0.3679, 0.0569, 0.5531], ["Si", 0.2444, 0.5599, 0.1349], ["B", 0.8271, 0.1908, 0.7109], ["O", 0.4022, 0.1479, 0.3963], ["B", 0.0762, 0.8676, 0.6165], ["O", 0.2209, 0.6881, 0.1396], ["O", 0.2319, 0.8592, 0.2089], ["B", 0.6156, 0.231, 0.0556], ["O", 0.3828, 0.7358, 0.9489], ["O", 0.6485, 0.4939, 0.0832], ["B", 0.5031, 0.3717, 0.2914], ["O", 0.9797, 0.3523, 0.1001], ["B", 0.2815, 0.0119, 0.969], ["O", 0.587, 0.3844, 0.222], ["O", 0.3007, 0.5311, 0.2475], ["O", 0.7066, 0.2275, 0.4808], ["O", 0.1339, 0.4957, 0.1244], ["O", 0.0943, 0.4281, 0.7535], ["Si", 0.0549, 0.438, 0.041], ["B", 0.7928, 0.7201, 0.4043], ["B", 0.156, 0.8925, 0.441], ["O", 0.1545, 0.9084, 0.5499], ["O", 0.0615, 0.9881, 0.0691], ["B", 0.4888, 0.8733, 0.4508], ["O", 0.5133, 0.9943, 0.067], ["Si", 0.4438, 0.1013, 0.0845], ["O", 0.4707, 0.9741, 0.4145], ["O", 0.7431, 0.2423, 0.6659], ["B", 0.2879, 0.3668, 0.5655], ["O", 0.1212, 0.1383, 0.643], ["O", 0.9123, 0.8265, 0.7846], ["O", 0.2004, 0.2515, 0.803], ["B", 0.6373, 0.4762, 0.1894], ["O", 0.2056, 0.7848, 0.9127], ["O", 0.1283, 0.3752, 0.9548], ["O", 0.4912, 0.8701, 0.2055], ["O", 0.2867, 0.2696, 0.6137], ["O", 0.9928, 0.2663, 0.8313], ["B", 0.9773, 0.5438, 0.4836], ["B", 0.0028, 0.8849, 0.8011], ["O", 0.8301, 0.1759, 0.8187], ["O", 0.3336, 0.0953, 0.0149], ["Si", 0.9927, 0.7605, 0.4521], ["B", 0.3637, 0.0276, 0.6569], ["B", 0.6472, 0.776, 0.7195], ["O", 0.7144, 0.7609, 0.8041], ["B", 0.523, 0.7898, 0.2712], ["B", 0.8439, 0.397, 0.4469], ["B", 0.3065, 0.8135, 0.9423], ["O", 0.4114, 0.1114, 0.2097], ["O", 0.7267, 0.7194, 0.3198], ["O", 0.4412, 0.2847, 0.2774], ["O", 0.0097, 0.6345, 0.4344], ["O", 0.3266, 0.5339, 0.039], ["O", 0.9162, 0.4741, 0.4264], ["O", 0.0556, 0.6798, 0.8944], ["B", 0.7646, 0.6849, 0.5951], ["O", 0.8094, 0.3358, 0.3631], ["O", 0.8772, 0.7894, 0.4028], ["B", 0.4132, 0.0571, 0.4544], ["B", 0.4858, 0.8723, 0.6598], ["O", 0.0766, 0.8986, 0.7207], ["O", 0.4154, 0.9435, 0.7018], ["O", 0.5453, 0.6439, 0.9475], ["B", 0.6241, 0.4242, 0.0018], ["B", 0.9139, 0.2083, 0.88], ["O", 0.3767, 0.3933, 0.508], ["B", 0.0867, 0.9802, 0.963], ["B", 0.983, 0.0805, 0.3958], ["O", 0.3073, 0.09, 0.7262], ["O", 0.2033, 0.4355, 0.5711], ["O", 0.682, 0.1672, 0.114], ["O", 0.1696, 0.0371, 0.2206], ["O", 0.0146, 0.5234, 0.584], ["Si", 0.0168, 0.1895, 0.5901], ["O", 0.2234, 0.594, 0.8924], ["Si", 0.9523, 0.2258, 0.1019], ["O", 0.9805, 0.5249, 0.9815], ["B", 0.0956, 0.0607, 0.144], ["B", 0.7494, 0.2824, 0.5645], ["O", 0.5528, 0.8273, 0.734], ["Si", 0.1051, 0.3299, 0.8377], ["Si", 0.2298, 0.1872, 0.6952], ["O", 0.916, 0.1843, 0.985], ["O", 0.8375, 0.6609, 0.6718], ["B", 0.247, 0.7529, 0.2242], ["O", 0.001, 0.7992, 0.5764], ["O", 0.2901, 0.7097, 0.3162], ["B", 0.4902, 0.7337, 0.9752], ["B", 0.507, 0.5487, 0.9105], ["O", 0.6559, 0.3208, 0.0089], ["B", 0.4209, 0.1794, 0.2939], ["O", 0.8056, 0.3753, 0.5479], ["B", 0.6554, 0.6527, 0.2718], ["O", 0.8559, 0.2059, 0.1841], ["O", 0.707, 0.1907, 0.297], ["O", 0.5114, 0.2027, 0.0409], ["O", 0.222, 0.951, 0.3778], ["B", 0.5125, 0.8916, 0.0996], ["O", 0.5141, 0.7953, 0.3796], ["O", 0.4056, 0.5387, 0.8686], ["B", 0.7414, 0.2512, 0.3791], ["O", 0.908, 0.1521, 0.6464], ["O", 0.488, 0.8445, 0.5555], ["O", 0.9586, 0.0114, 0.3319], ["O", 0.6741, 0.7416, 0.6187], ["O", 0.779, 0.6543, 0.4915], ["B", 0.3134, 0.6027, 0.3299], ["O", 0.0135, 0.935, 0.8968], ["O", 0.5389, 0.8119, 0.03], ["O", 0.0562, 0.1624, 0.1445], ["B", 0.3995, 0.4678, 0.4328], ["O", 0.1813, 0.022, 0.9274], ["O", 0.3469, 0.5642, 0.4255], ["B", 0.9728, 0.6125, 0.9178], ["O", 0.5642, 0.6962, 0.2306], ["O", 0.0291, 0.3166, 0.586], ["O", 0.0091, 0.1536, 0.4646], ["O", 0.4823, 0.4501, 0.3637], ["B", 0.2079, 0.9476, 0.2678], ["O", 0.6774, 0.5475, 0.2609], ["O", 0.5697, 0.4597, 0.9148], ["Si", 0.0859, 0.426, 0.625], ["B", 0.3205, 0.5614, 0.9321], ["O", 0.0901, 0.82, 0.3921], ["O", 0.8748, 0.6382, 0.8776]]}, "structure_after_r2scan": {"lattice_angstrom": [[12.95, -0.357, -0.243], [-0.357, 12.504, 0.04], [-0.243, 0.04, 12.459]], "sites_fractional": [["B", 0.7524, 0.1907, 0.1632], ["Si", 0.8337, 0.7199, 0.7857], ["B", 0.1525, 0.6865, 0.9052], ["O", 0.3239, 0.9205, 0.9796], ["O", 0.3719, 0.0558, 0.5652], ["Si", 0.2283, 0.5668, 0.1414], ["B", 0.8687, 0.1502, 0.6871], ["O", 0.3951, 0.1467, 0.4063], ["B", 0.073, 0.8693, 0.6311], ["O", 0.2091, 0.6948, 0.1473], ["O", 0.2209, 0.8652, 0.2213], ["B", 0.6085, 0.2446, 0.0418], ["O", 0.3674, 0.7434, 0.9552], ["O", 0.6214, 0.5057, 0.0814], ["B", 0.4894, 0.3849, 0.2945], ["O", 0.9863, 0.337, 0.0783], ["B", 0.2762, 0.0162, 0.9787], ["O", 0.5671, 0.3931, 0.2228], ["O", 0.2745, 0.5362, 0.2596], ["O", 0.7338, 0.1999, 0.4518], ["O", 0.1218, 0.4987, 0.115], ["O", 0.1117, 0.4022, 0.7322], ["Si", 0.055, 0.4318, 0.0234], ["B", 0.7811, 0.7287, 0.4027], ["B", 0.1517, 0.8958, 0.4589], ["O", 0.1552, 0.9036, 0.569], ["O", 0.073, 0.9801, 0.0807], ["B", 0.4848, 0.8772, 0.4596], ["O", 0.5049, 0.0059, 0.0788], ["Si", 0.4399, 0.1106, 0.0942], ["O", 0.4652, 0.9776, 0.4237], ["O", 0.7854, 0.1916, 0.6362], ["B", 0.313, 0.3693, 0.5703], ["O", 0.1598, 0.1461, 0.6404], ["O", 0.9095, 0.8255, 0.7873], ["O", 0.2255, 0.2504, 0.8143], ["B", 0.616, 0.4868, 0.1882], ["O", 0.1952, 0.7883, 0.9213], ["O", 0.1334, 0.3788, 0.9432], ["O", 0.4768, 0.8746, 0.212], ["O", 0.3255, 0.2826, 0.6355], ["O", 0.0215, 0.2383, 0.8217], ["B", 0.9834, 0.5425, 0.4808], ["B", 0.9999, 0.8827, 0.8108], ["O", 0.868, 0.133, 0.7954], ["O", 0.3298, 0.1013, 0.0251], ["Si", 0.9802, 0.7702, 0.4621], ["B", 0.3807, 0.0314, 0.6711], ["B", 0.6493, 0.7772, 0.7226], ["O", 0.7167, 0.7553, 0.8061], ["B", 0.5121, 0.7963, 0.2783], ["B", 0.8551, 0.3874, 0.4346], ["B", 0.2948, 0.8187, 0.9516], ["O", 0.4114, 0.1216, 0.2188], ["O", 0.7189, 0.7333, 0.3138], ["O", 0.4288, 0.2941, 0.2995], ["O", 0.0006, 0.6461, 0.4498], ["O", 0.3126, 0.5477, 0.0519], ["O", 0.9128, 0.48, 0.4223], ["O", 0.0475, 0.6791, 0.8897], ["B", 0.7516, 0.6901, 0.592], ["O", 0.8171, 0.3347, 0.344], ["O", 0.8691, 0.7947, 0.4088], ["B", 0.4104, 0.0567, 0.4649], ["B", 0.4949, 0.8774, 0.6698], ["O", 0.075, 0.8994, 0.7359], ["O", 0.4347, 0.9502, 0.7148], ["O", 0.5241, 0.659, 0.9482], ["B", 0.5994, 0.4396, 0.9949], ["B", 0.9434, 0.1754, 0.8645], ["O", 0.3955, 0.4081, 0.5139], ["B", 0.0883, 0.9768, 0.9727], ["B", 0.9843, 0.0768, 0.3891], ["O", 0.3334, 0.0956, 0.7412], ["O", 0.2209, 0.4171, 0.557], ["O", 0.6868, 0.1819, 0.0757], ["O", 0.1515, 0.0342, 0.2499], ["O", 0.0429, 0.5057, 0.5639], ["Si", 0.0549, 0.1693, 0.5753], ["O", 0.2079, 0.5981, 0.9012], ["Si", 0.9583, 0.2097, 0.0884], ["O", 0.9789, 0.51, 0.9588], ["B", 0.0927, 0.0551, 0.1584], ["B", 0.783, 0.2455, 0.5406], ["O", 0.5634, 0.8315, 0.741], ["Si", 0.1243, 0.3173, 0.8303], ["Si", 0.2628, 0.1937, 0.7069], ["O", 0.9381, 0.1562, 0.971], ["O", 0.8262, 0.6643, 0.6663], ["B", 0.2359, 0.7588, 0.2342], ["O", 0.9913, 0.8088, 0.5868], ["O", 0.2778, 0.7158, 0.3275], ["B", 0.473, 0.7454, 0.9798], ["B", 0.4829, 0.562, 0.9122], ["O", 0.6355, 0.3399, 0.9946], ["B", 0.4147, 0.1858, 0.3063], ["O", 0.8336, 0.3451, 0.5342], ["B", 0.6424, 0.6653, 0.2707], ["O", 0.8565, 0.1932, 0.1563], ["O", 0.7108, 0.1947, 0.263], ["O", 0.5064, 0.2134, 0.0498], ["O", 0.2249, 0.9444, 0.3974], ["B", 0.4997, 0.9012, 0.1076], ["O", 0.5073, 0.8007, 0.3875], ["O", 0.3807, 0.5466, 0.8792], ["B", 0.7547, 0.2421, 0.3519], ["O", 0.9513, 0.1215, 0.6291], ["O", 0.4874, 0.8479, 0.5651], ["O", 0.9142, 0.0463, 0.327], ["O", 0.6688, 0.7467, 0.6195], ["O", 0.7574, 0.6617, 0.487], ["B", 0.2999, 0.6092, 0.3398], ["O", 0.0115, 0.9297, 0.9091], ["O", 0.5232, 0.8253, 0.0354], ["O", 0.0535, 0.1541, 0.1511], ["B", 0.4014, 0.483, 0.4339], ["O", 0.1784, 0.0231, 0.9348], ["O", 0.3455, 0.5737, 0.4321], ["B", 0.9677, 0.6047, 0.9066], ["O", 0.5513, 0.7063, 0.2363], ["O", 0.0488, 0.2959, 0.5535], ["O", 0.0576, 0.1083, 0.4589], ["O", 0.4696, 0.4723, 0.3539], ["B", 0.1997, 0.9465, 0.2877], ["O", 0.6597, 0.5603, 0.2586], ["O", 0.5437, 0.4762, 0.9087], ["Si", 0.1058, 0.4051, 0.6027], ["B", 0.3029, 0.5707, 0.9433], ["O", 0.071, 0.841, 0.4035], ["O", 0.8713, 0.6297, 0.8701]]}, "run_times": ["r²SCAN and HSE06 on the channel in our DFT code, 2 runs (3 to 12 atoms): 8 to 30 s each on 16 vCPUs (AMD EPYC, Intel Xeon).", "melt, quench and vibrations of the glass with PET-MAD, 6 runs (130 atoms): 3,027 to 3,882 s each on 4 vCPUs (AMD EPYC).", "r²SCAN relaxation of the glass in our DFT code, 6 runs (130 atoms): 197 to 810 s each on 16 vCPUs (AMD EPYC, Intel Xeon).", "levels of the glass in our DFT code, once with HSE06 and twice with dielectric-dependent PBE0, 6 runs (130 atoms): 247 to 446 s each on 16 vCPUs (AMD EPYC).", "melt and quench of the film with PET-MAD, 16 runs (155 atoms): 1,628 to 8,226 s each on 4 vCPUs (AMD EPYC, Intel Xeon).", "relaxation of the sheet on the film with PET-MAD and D3, 16 runs (191 atoms): 598 to 1,290 s each on 4 vCPUs (AMD EPYC).", "r²SCAN+rVV10 relaxation of the stack in our DFT code, 16 runs (191 atoms): 66 to 151 s each on 16 vCPUs (AMD EPYC, Intel Xeon)."]}